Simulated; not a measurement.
{"formula": "Sr3CaTe4", "space_group": "Cmmm", "property": "orbital make-up of the electronic states", "method": {"name": "r²SCAN+rVV10, with Löwdin's projections of the states", "program": "our DFT code", "known_error": "In our tests on 61 crystals, our DFT code and VASP agreed within 0.05 eV on a centre and 1 point on a share nine times in ten, but another choice of orbitals often changes a share by 10 to 60% of itself, and typically moves a centre by 0.1 eV, or by 0.3 for an early metal's d and 0.7 for a metal's p."}, "notes": ["Our DFT code projects the states on free atoms' orbitals, made orthogonal by Löwdin's method, and our own script averages over energy, so counts and shares are approximate.", "A shell's centre is the mean energy of the middle 80% of its filled states, over all its element's atoms, and its marks are the means around their 10% and 90% points. Its count includes its share of the bonds, so a formally empty shell has one too.", "Energies are from the valence-band top, and states are counted down to −17 eV. A shell may have gaps between its marks, so its centre is a mean and needn't be a level. Weight in a distant band can pull a mark far out, and the centre too.", "The shares of the highest filled and the lowest empty state are means over any states that are degenerate with them. Those within 0.3 eV can differ, since a flatter band nearby can outweigh that state.", "The rest of the states lies in shells that aren't named, such as most elements' outer s, or in no orbital, as between the atoms. Most metals' empty p shells aren't projected on, so their neighbours' counts and shares take in part of that weight.", "The empty d shells of Sr and Ca are projected on for the shares, and not for the counts.", "The d shells of Sr and Ca are wide enough to take in part of the neighbours' states, so their weight in the filled states can be too high.", "These states are calculated without spin–orbit coupling, which would split Te 5p.", "The remaining notes are on the crystal's structure and ground state.", "The gap in r²SCAN+rVV10 is typically 20 to 30% too narrow, by our tests.", "With spin–orbit coupling a gap in r²SCAN+rVV10 is usually too narrow, so it needn't be nearer the real one than the gap without."], "values": {"filled_shells": {"Te 5s": {"electrons_per_atom": 1.8, "centre_eV": -9.81, "lower_mark_eV": -10.0, "upper_mark_eV": -9.7}, "Te 5p": {"electrons_per_atom": 5.4, "centre_eV": -1.38, "lower_mark_eV": -2.4, "upper_mark_eV": -0.7}}, "shares_within_0.3_eV_of_the_valence_band_top_percent": {"Te 5p": 93, "Sr 4d": 5, "Ca 3d": 1, "the rest": 1}, "shares_within_0.3_eV_of_the_conduction_band_bottom_percent": {"Sr 4d": 73, "Ca 3d": 20, "Te 5p": 2, "the rest": 4}, "shares_of_the_highest_filled_state_percent": {"Te 5p": 99, "the rest": 1}, "shares_of_the_lowest_empty_state_percent": {"Sr 4d": 76, "Ca 3d": 20, "the rest": 4}}, "structure": {"cell": {"a": 9.32, "b": 13.178, "c": 4.659}, "sites": [["Sr", "2a", 0, 0, 0], ["Sr", "4f", 0.25, 0.25, 0.5], ["Ca", "2b", 0.5, 0, 0], ["Te", "4h", 0.2584, 0, 0.5], ["Te", "4i", 0, 0.2543, 0]], "relaxed_in": "r²SCAN+rVV10", "starting_structure": "a calculated one from the Alexandria database"}, "ground_state": {"method": "r²SCAN+rVV10", "program": "our DFT code", "energy_above_hull_meV_per_atom": 8, "magnetic_order": "none"}, "run_times": {"this_property": ["Our DFT code, r²SCAN+rVV10 single point with density of states, 2 runs (8 atoms, 96 k-points, 768-point k-mesh for the density of states): 21 to 26 s each on 16 vCPUs (AMD EPYC).", "Of these, the runs added for the analysis of the shells (methods run: r²SCAN+rVV10) used 5.6 vCPU-minutes.", "Of these, the runs added for the analysis of the band edges (methods run: r²SCAN+rVV10) used 6.9 vCPU-minutes.", "A calculation may also rest on runs that weren't added for it."]}}